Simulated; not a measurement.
{"formula": "Ca6Cu3N5", "space_group": "P4_2mc", "property": "spontaneous polarisation and its reversal", "method": {"name": "r²SCAN, by the Berry phase along a path from a relaxed non-polar structure, at 0 K", "program": "The DFT code, with our own scripts for that structure, the path, the branch and the barrier", "known_error": "In our tests on 22 ferroelectric phases, the polarisation at 0 K was typically 28% from the one measured at finite temperature and usually too high, by half or more in all five with barriers under 5 meV per atom. At worst it was 6.6 times the measured one in SrBi₂Ta₂O₉ and 3.5 times in Sn₂P₂S₆, or 1.9 and 2.3 times other published values, which we took up only after seeing those misses. No measurement tests the barrier or the field."}, "notes": ["The polarisation by this route is the change from the reference, a non-polar structure halfway to the reversed crystal, on the one branch that the Berry phase follows over 7 points of a path from there to the crystal, which are interpolated and not relaxed. It is the charge that this route carries, and one that moves other atoms, or turns whole molecules, can give another size or the opposite sign.", "The reference was relaxed with its symmetry held, and is given with its own axes, origin and order of sites.", "References were sought only in the crystal's primitive cell. An antipolar order that needs a larger cell wasn't tried, and could lie far lower, even below the crystal.", "The remaining notes are on the crystal's structure and ground state.", "The gap in r²SCAN is typically 20 to 30% too narrow, by our tests."], "caution": "Some of these results are doubtful; see the notes after them.", "values": {"spontaneous_polarisation_μC_per_cm2": null, "switching_barrier_upper_bound_meV_per_atom": 279, "polar_well_depth_upper_bound_meV_per_atom": 264, "ideal_switching_field_upper_bound_MV_per_cm": null, "polarisation_by_this_route_μC_per_cm2": 4.0, "its_components_along_the_axes_μC_per_cm2": {"c": 4.0}, "quanta_between_branches_μC_per_cm2": {"c": 23.9}, "shifts_along_the_polarisation_Å": {"Ca1": 0.18, "Ca2": 0.38, "Ca3": -0.01, "Cu1": 0.07, "Cu2": -0.21, "N1": -0.18, "N2": -0.07, "N3": 0.15}, "reference_band_gap_eV": 0.31, "reference_energy_above_the_crystal_meV_per_atom": 264, "reference_structure": {"space_group": "C2/c", "cell": {"a": 11.571, "b": 12.366, "c": 6.795, "beta": 91.61}, "sites": [["Ca", "4a", 0, 0, 0], ["Ca", "4c", 0.25, 0.25, 0], ["Ca", "4e", 0, 0.3256, 0.25], ["Ca", "4e", 0, 0.7242, 0.25], ["Ca", "8f", 0.2193, 0.4986, 0.7251], ["Cu", "4b", 0, 0.5, 0], ["Cu", "8f", 0.1226, 0.1679, 0.4473], ["N", "4e", 0, 0.1399, 0.25], ["N", "8f", 0.1144, 0.3969, 0.9796], ["N", "8f", 0.1567, 0.1382, 0.7061]]}}, "structure": {"cell": {"a": 8.186, "c": 6.893}, "sites": [["Ca", "2a", 0, 0, 0], ["Ca", "2c", 0, 0.5, 0.0285], ["Ca", "8f", 0.2663, 0.3007, 0.7223], ["Cu", "2b", 0.5, 0.5, 0.4834], ["Cu", "4d", 0.3555, 0, 0.9435], ["N", "2c", 0, 0.5, 0.6535], ["N", "4d", 0.215, 0, 0.7359], ["N", "4e", 0.2795, 0.5, 0.9958]], "relaxed_in": "r²SCAN", "starting_structure": "a guess, made by putting other elements into another crystal's structure, and relaxing or resizing it with learned potentials"}, "ground_state": {"method": "r²SCAN", "program": "dft", "energy_above_hull_meV_per_atom": 12, "magnetic_order": "none"}, "notes_on_the_results": {"notes": ["The polarisation is given as this route's and not as the crystal's, since the route carries so little charge for its barrier that a field is unlikely to drive it.", "The shifts of the crystal's sites run from the reference to the crystal, and are measured from the mean of the N atoms. The largest shift in any direction is 1.40 Å, of N.", "The path has a hump, 69% of the way from the crystal to the reference. It may be far smaller or absent on a better path, and another route could be easier. Without the hump, the barrier would be the reference's own height.", "No switching field is given, since the polarisation, as interpolated over 4 even steps, grows only slowly along part of the path, or falls there.", "The path has a gap at every point that was calculated.", "The search went on to far references, which take a large shear, or a shift of over 1.2 Å for some atom or 0.56 Å as a root mean square. Their paths' values are printed only for comparison, since a real crystal may well not switch by so long a route.", "A far one, in space group C2/c, lies 308 meV per atom above the crystal. Its unrelaxed path's barrier is 474 meV per atom, and it carries 7.9 μC/cm²."]}, "run_times": {"this_property": ["r²SCAN relaxation, 4 runs (28 atoms): from 12 s (48 k-points, 2 steps) to 24 s (24 k-points, 13 steps) on 16 vCPUs (AMD EPYC), summing to 65 s.", "r²SCAN single point, 2 runs (28 atoms): 16 s (90 k-points) and 18 s (96 k-points) on 16 vCPUs (AMD EPYC).", "r²SCAN single point with band energies, 4 runs (28 atoms, 48 k-points): from 12 s (bands at 5 k-points) to 34 s (bands at 100 k-points) on 16 vCPUs (AMD EPYC), summing to 86 s.", "r²SCAN single point with Berry-phase polarisation, 16 runs (28 atoms, 4×4×4 k-mesh): 15 to 51 s each on 16 vCPUs, summing to 6.3 min.", "r²SCAN single point with Berry-phase polarisation (28 atoms, 4×4×4 k-mesh): 54 s on 4 vCPUs (Intel Xeon).", "Together these used 2.6 vCPU-hours."]}}